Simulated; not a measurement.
{"formula": "BaI2", "space_group": "Pnma", "property": "a structure, formation energy and energy above competing phases from up to four learned potentials", "method": {"name": "a look by learned potentials, starting from the crystal as relaxed in r²SCAN+rVV10", "program": "UPET 0.3.1; MACE 0.3.16; ASE 3.30", "run_in": "the learned potential PET-MAD", "as_run": ["Learned potentials relaxed the crystal again, with its symmetry kept, so the structure and all values here come from their relaxations and not from DFT's. They give no moments and no gap. This is PET-MAD's structure."], "in_general": "Up to four learned potentials, and not DFT, relax the crystal, its elements and its likeliest competing phases: PET-MAD 1.6 and PET-OMATPES, which learned r²SCAN, and PET-OMat and MACE-MPA-0, which learned PBE. The first that suits it gives the values. None has dispersion or tells magnetic orders apart. For nine in ten dense, nonmagnetic crystals, volume was within 1% of r²SCAN's, and energy above competing phases within 25 meV per atom. ASE relaxes each structure, and our own scripts compare their energies. A gas is taken as a solid, with a fixed correction to r²SCAN's gas in the potentials that learned that functional."}, "notes": ["potential | learned from | space group | volume (Å³ per atom) | formation energy (eV per atom) | height above the lowest mixture (meV per atom) | height above the formula's lowest other listed structure (meV per atom)", "Fixed settings of the potentials' relaxations of a crystal and its competing phases, unless a run says otherwise: BFGS moves the atoms and the cell together, in steps of up to 0.15 Å, until the forces are under 0.003 eV/Å or ten energies in a row lie within 0.04 meV per atom. It stops after 300 steps, or fewer in a cell of over 20 atoms, and has then settled only if its energy moved by under 2 meV per atom in the last fifth of those steps."], "structure": {"cell": {"a": 8.886, "b": 5.272, "c": 10.692}, "sites": [["Ba", "4c", 0.2493, 0.25, 0.1213], ["I", "4c", 0.027, 0.25, 0.8316], ["I", "4c", 0.1439, 0.25, 0.431]], "relaxed_in": "r²SCAN+rVV10", "starting_structure": "a measured one from the Crystallography Open Database"}, "values": {"volume_in_a_learned_potential_at_its_own_relaxed_structure_in_Å³_per_atom": 42.79, "formation_energy_in_a_learned_potential_at_its_own_relaxed_structures_in_eV_per_atom": -2.116, "energy_above_competing_phases_in_a_learned_potential_at_its_own_relaxed_structures_in_meV_per_atom": -251}, "notes_on_the_results": {"notes": ["Learned potentials relaxed the crystal again, with its symmetry kept, so the structure and all values here come from their relaxations and not from DFT's. They give no moments and no gap. This is PET-MAD's structure.", "Relaxed BaI₂: space group Pnma, 12 atoms in the primitive cell, 42.79 Å³ per atom, 5.06 g/cm³", "{\"group\": \"Pnma\", \"cell\": {\"a\": 8.952, \"b\": 5.319, \"c\": 10.783}, \"sites\": [[\"Ba\", \"4c\", 0.2461, 0.25, 0.1179], [\"I\", \"4c\", 0.0259, 0.25, 0.8337], [\"I\", \"4c\", 0.142, 0.25, 0.4288]]}", "Neighbours: Ba has 9 I (7 at 3.48 to 3.64 and 2 at 4.08 Å). I1 has 5 Ba (3 at 3.64 and 2 at 4.08 Å). I2 has 4 Ba (1 at 3.48, 2 at 3.50 and 1 at 3.58 Å).", "PET-MAD | r²SCAN | Pnma | 42.79 | −2.116 | −251 | −2", "PET-OMATPES | r²SCAN | Pnma | 43.15 | −2.136 | −255 | −1", "PET-OMat | PBE | Pnma | 44.36 | −1.797 | −248 | 7", "MACE-MPA-0 | PBE | Pnma | 44.33 | −1.798 | −222 | 3", "Each potential's energies are on its own scale. It relaxed the elements too, and the listed phases that were likeliest to compete: 3 compounds of other formulas and 2 other structures of this formula. In PET-MAD the energy above these competing phases is −251 meV per atom, which is the height above the mixture. The crystal lies within 5 meV per atom of the lowest other listed structure in that potential, which counts as a tie.", "In each potential, the lowest mixture is 67% Ba₃I₅ (structure by analogy, space group Pnma) and 33% BaI₃ (from Alexandria, space group P-1), by atoms. In PET-MAD and PET-OMATPES, the formula's lowest other listed structure is BaI₂ (from the Materials Project, space group P-62m). In PET-OMat and MACE-MPA-0, it is BaI₂ (structure by analogy, space group Fm-3m).", "Relaxing the crystal took 17 steps in PET-MAD, 13 steps in PET-OMATPES (from PET-MAD's result), 25 steps in PET-OMat and 23 steps in MACE-MPA-0."]}, "run_times": {"this_calculation": ["The learned potentials MACE-MPA-0, PET-MAD, PET-OMat and PET-OMATPES, relaxation in each, 10 runs: from 22 s (3 atoms) to 46 s (32 atoms) on 4 vCPUs, summing to 4.9 min."]}}